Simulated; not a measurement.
{"formula": "SrCdTc2O8", "space_group": "I-4", "property": "relaxed structure and formation energy", "method": {"name": "r²SCAN", "program": "dft", "known_error": "On oxides and halides in our tests, it missed measured formation enthalpies by 0.07 eV per atom and volumes by 1% on average. Its competing phases and elements may have used any of our builds. Put on one zero, their energies agreed within 0.13 meV per atom in nine of ten, but about one magnetic run in fifty ended in another state."}, "notes": ["A learned potential took the relaxation's first steps, and DFT finished it. No distortion of lower symmetry was looked for, except any that an order of spins or orbitals brings, so the crystal may be unstable against one.", "The hull is built from a list of measured and predicted phases of these elements, in the same method. Most of those were relaxed by a learned potential and then loosely by DFT, which in a few left the potential's cell as it was.", "In our tests the cohesive energies of 22 transition metals missed by 0.4 eV per atom on average, and a compound carries its elements' errors in proportion.", "The density takes Tc's mass number as 98.", "A label such as Tc1 counts that element's sites, in the structure's order.", "The formation energy is relative to fcc Sr (ferromagnetic in r²SCAN, unlike the real metal; the moments lower that metal by about 8 meV per Sr atom), hcp Cd, hcp Tc and O₂ molecules.", "Our list of phases has no other structure of this formula, so none was compared.", "Technetium has no stable isotope, so this crystal is radioactive.", "r²SCAN can choose the wrong magnetic order, or give one to a crystal that really has none."], "caution": "Some of these results are doubtful; see the notes after them.", "structure": {"cell": {"a": 5.274, "c": 11.66}, "sites": [["Sr", "2a", 0, 0, 0], ["Cd", "2c", 0, 0.5, 0.25], ["Tc", "2b", 0, 0, 0.5], ["Tc", "2d", 0, 0.5, 0.75], ["O", "8g", 0.1385, 0.25, 0.4202], ["O", "8g", 0.1609, 0.7403, 0.8269]], "relaxed_in": "r²SCAN", "before_relaxation": {"source": "a calculated one from the Alexandria database", "space_group": "I-4", "cell": {"a": 5.357, "c": 11.954}, "sites": [["Sr", "2a", 0, 0, 0], ["Cd", "2c", 0, 0.5, 0.25], ["Tc", "2b", 0, 0, 0.5], ["Tc", "2d", 0, 0.5, 0.75], ["O", "8g", 0.1386, 0.2466, 0.4197], ["O", "8g", 0.1559, 0.7391, 0.8279]]}}, "values": {"formation_energy_eV_per_atom": -1.85, "energy_above_hull_meV_per_atom": 39, "cohesive_energy_eV_per_atom": 5.03, "band_gap_eV": 0.11, "gap_is_direct": false, "least_direct_gap_eV": 0.34, "density_g_per_cm3": 5.36, "volume_Å3_per_atom": 13.51, "magnetic_order": "ferrimagnetic", "kind_of_order_is_decided_in_this_method": true, "net_moment_μB_per_formula_unit": 0.0, "dimensions_of_bonding": 3, "is_polar": false, "nearest_neighbours_Å": {"Tc–O": 1.77, "Cd–O": 2.42, "Sr–O": 2.5}, "neighbours": {"Sr": "8 O (4 at 2.50 and 4 at 2.58 Å) [SrO₈ triangular dodecahedron]", "Cd": "8 O (4 at 2.42 and 4 at 2.49 Å) [CdO₈ triangular dodecahedron]", "Tc1": "4 O at 1.77 Å [TcO₄ tetrahedron, angles 106 to 117°]", "Tc2": "4 O at 1.77 Å [TcO₄ tetrahedron, angles 105 to 119°]", "O1": "1 Tc at 1.77 Å, 1 Cd at 2.49 Å and 1 Sr at 2.50 Å", "O2": "1 Tc at 1.77 Å, 1 Cd at 2.42 Å and 1 Sr at 2.58 Å"}, "shortest_distances_of_other_pairs_Å": {"Sr–Tc": 3.73, "Cd–Tc": 3.73, "Sr–Cd": 3.93, "Tc–Tc": 3.93}, "lowest_mixture_of_other_formulas": [{"formula": "SrTc2O8", "space_group": "R-3", "share_of_atoms": 0.611, "formation_energy_eV_per_atom": -1.967, "structure_is_from": "Alexandria"}, {"formula": "CdTcO3", "space_group": "Pnma", "share_of_atoms": 0.139, "formation_energy_eV_per_atom": -1.518, "structure_is_from": "the Materials Project"}, {"formula": "SrTcO3", "space_group": "Imma", "share_of_atoms": 0.139, "formation_energy_eV_per_atom": -2.427, "structure_is_from": "the Materials Project"}, {"formula": "CdO", "space_group": "Fm-3m", "share_of_atoms": 0.111, "formation_energy_eV_per_atom": -1.257, "structure_is_from": "the Materials Project"}], "energy_above_that_mixture_meV_per_atom": 39}, "notes_on_the_results": {"notes": ["Through its 8 O, Sr shares edges with 4 Cd, and corners with 8 Tc. Through its 8 O, Cd shares edges with 4 Sr, and corners with 8 Tc. Through its 4 O, each Tc shares corners with 4 Sr and 4 Cd.", "Its opposed Tc moments are equal, as in an antiferromagnet, and it counts as ferrimagnetic only because no symmetry relates their sites.", "The band gap is indirect, from a point near k = (0.57, 0.03, 0) to the zone-boundary point k = (0, 0, 1). Both edges of the gap belong to the spin of the positive moments. The least direct gap within one spin lies at the zone-boundary point k = (0, 0, 1). Here k is in the reciprocal axes of the conventional cell.", "Without a U, the gap in r²SCAN of a compound with moments on an open d shell can be several times too narrow."]}, "run_times": {"relaxation_and_ground_state": ["The learned potential PET-MAD, first guess at the structure, which DFT may not use (12 atoms): 12 s on 4 vCPUs (AMD EPYC).", "r²SCAN single point, 5 runs (12 atoms): from 11 s (128 k-points, light settings) to 52 s (256 k-points, spin-polarised) on 4 vCPUs (Intel Xeon), summing to 1.9 min.", "r²SCAN single point, 8 runs (spin-polarised): from 15 s (24 atoms, 64 k-points, light settings) to 43 s (24 atoms, 128 k-points) on 16 vCPUs (Intel Xeon), summing to 3.3 min.", "r²SCAN relaxation, 3 runs (spin-polarised): from 11 s (12 atoms, 128 k-points, 4 steps) to 66 s (24 atoms, 80 k-points, 6 steps) on 16 vCPUs (Intel Xeon), summing to 97 s.", "r²SCAN single point with band energies, 3 runs (12 atoms, 256 k-points, spin-polarised): from 13 s (bands at 15 k-points) to 43 s (bands at 126 k-points) on 16 vCPUs (Intel Xeon), summing to 79 s.", "Together these used 1.8 vCPU-hours."]}}